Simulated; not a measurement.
{"formula": "Au3Sn2Sb2", "space_group": "C2/m", "property": "relaxed structure and formation energy", "method": {"name": "r²SCAN+rVV10", "program": "our DFT code"}, "notes": ["A learned potential took the relaxation's first steps, and DFT finished it. No distortion of lower symmetry was looked for, except any that an order of spins or orbitals brings, so the crystal may be unstable against one.", "The values with spin–orbit coupling rest on a further run, with no atom moved. All the others leave it out. In our tests on six compounds, our DFT code and VASP differed by 0.01 eV per atom on average in the coupling's effect on the formation energy.", "The hull is built from a list of measured and predicted phases of these elements, in the same method. Most of those were relaxed by a learned potential and then loosely by DFT, which in a few left the potential's cell as it was.", "In our tests the cohesive energies of 22 transition metals missed by 0.4 eV per atom on average, and a compound carries its elements' errors in proportion.", "The states at the Fermi level are averaged over about 0.1 eV.", "A label such as Au1 counts that element's sites, in the structure's order.", "The formation energy is relative to fcc Au, grey Sn and rhombohedral Sb.", "Our list of phases has no other structure of this formula, so none was compared."], "values": {"formation_energy_eV_per_atom": -0.072, "energy_above_hull_meV_per_atom": 29, "cohesive_energy_eV_per_atom": 3.5, "band_gap_eV": 0.0, "states_at_fermi_level_per_eV_per_atom": 0.38, "unenhanced_sommerfeld_coefficient_mJ_per_K2_per_mol_of_atoms": 0.91, "density_g_per_cm3": 10.61, "volume_Å3_per_atom": 23.97, "magnetic_order": "none", "formation_energy_with_spin_orbit_eV_per_atom": -0.083, "band_gap_with_spin_orbit_eV": 0.0, "states_at_fermi_level_with_spin_orbit_per_eV_per_atom": 0.37, "dimensions_of_bonding": 3, "is_polar": false, "nearest_neighbours_Å": {"Au–Sb": 2.71, "Au–Sn": 2.77}, "neighbours": {"Au1": "2 Sb at 2.82 Å, 4 Sn at 2.85 Å and 2 Au at 2.93 Å", "Au2": "3 Sb (2 at 2.71 and 1 at 3.05 Å), 3 Sn (1 at 2.77 and 2 at 2.88 Å) and 1 Au at 2.93 Å", "Sn": "5 Au (1 at 2.77, 2 at 2.85 and 2 at 2.88 Å) and 1 Sb at 3.46 Å", "Sb": "4 Au (2 at 2.71, 1 at 2.82 and 1 at 3.05 Å), 1 Sb at 3.00 Å and 1 Sn at 3.46 Å"}, "shortest_distances_of_other_pairs_Å": {"Sn–Sn": 3.53}, "lowest_mixture_of_other_formulas": [{"formula": "AuSnSb", "space_group": "Pbca", "share_of_atoms": 0.857, "formation_energy_eV_per_atom": -0.118, "structure_is_by_analogy": true}, {"formula": "Au", "share_of_atoms": 0.143}], "energy_above_that_mixture_meV_per_atom": 29}, "structure": {"cell": {"a": 12.797, "b": 4.379, "c": 7.172, "beta": 123.38}, "sites": [["Au", "2a", 0, 0, 0], ["Au", "4i", 0.2738, 0, 0.2872], ["Sn", "4i", 0.3613, 0, 0.0102], ["Sb", "4i", 0.1051, 0, 0.4646]], "relaxed_in": "r²SCAN+rVV10", "before_relaxation": {"source": "a calculated one from the Alexandria database", "space_group": "C2/m", "cell": {"a": 13.067, "b": 4.427, "c": 7.33, "beta": 124.04}, "sites": [["Au", "2a", 0, 0, 0], ["Au", "4i", 0.2723, 0, 0.2877], ["Sn", "4i", 0.363, 0, 0.0175], ["Sb", "4i", 0.1038, 0, 0.4628]]}}, "notes_on_the_results": {"notes": ["The relaxed crystal is itself among the listed phases, one from Alexandria.", "No lower state came from starting with parallel spins."], "on_the_method": {"known_error": "On compounds with a large volume per atom in our tests, it missed measured formation enthalpies by 0.06 eV per atom and volumes by 1.7% on average. Its competing phases and elements may have used any of our builds. Put on one zero, their energies agreed within 0.13 meV per atom in nine of ten, but about one magnetic run in fifty ended in another state."}}, "run_times": {"relaxation_and_ground_state": ["The learned potential PET-MAD, first guess at the structure, which DFT may not use (7 atoms): 13 s on 4 vCPUs (AMD EPYC).", "Our DFT code, r²SCAN+rVV10 single point, 2 runs (7 atoms): 11 s (192 k-points, light settings) and 13 s (72 k-points, spin-polarised) on 4 vCPUs (AMD EPYC).", "Our DFT code, r²SCAN+rVV10 single point, 3 runs (7 atoms): from 7 s (192 k-points, spin-polarised, light settings) to 10 s (576 k-points) on 16 vCPUs (AMD EPYC), summing to 25 s.", "Our DFT code, r²SCAN+rVV10 relaxation (7 atoms, 240 k-points, 6 steps): 15 s on 16 vCPUs (AMD EPYC).", "Our DFT code, r²SCAN+rVV10 single point with band energies (7 atoms, 270 k-points, bands at 362 k-points): 11 s on 16 vCPUs (AMD EPYC).", "Our DFT code, r²SCAN+rVV10 single point with density of states (7 atoms, 135 k-points, 1,080-point k-mesh for the density of states): 13 s on 16 vCPUs (AMD EPYC).", "Our DFT code, r²SCAN+rVV10+SOC single point with density of states (7 atoms, 135 k-points, 1,080-point k-mesh for the density of states): 38 s on 16 vCPUs (AMD EPYC).", "Together these used 30 vCPU-minutes."]}}